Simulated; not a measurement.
{"formula": "Rh2PtGa3", "space_group": "P-3m1", "property": "relaxed structure and formation energy", "method": {"name": "r²SCAN", "program": "our DFT code", "known_error": "On alloys and other crystals with few anions or none in our tests, it missed measured formation enthalpies by 0.05 eV per atom and volumes by 1.5% on average. Its competing phases and elements may have used any of our builds. Put on one zero, their energies agreed within 0.13 meV per atom in nine of ten, but about one magnetic run in fifty ended in another state."}, "notes": ["A learned potential took the relaxation's first steps, and DFT finished it. No distortion of lower symmetry was looked for, except any that an order of spins or orbitals brings, so the crystal may be unstable against one.", "The values with spin–orbit coupling rest on a further run, with no atom moved and the spins started along c. All the others leave it out. In our tests on six compounds, our DFT code and VASP differed by 0.01 eV per atom on average in the coupling's effect on the formation energy.", "The hull is built from a list of measured and predicted phases of these elements, in the same method. Most of those were relaxed by a learned potential and then loosely by DFT, which in a few left the potential's cell as it was.", "In our tests the cohesive energies of 22 transition metals missed by 0.4 eV per atom on average, and a compound carries its elements' errors in proportion.", "The states at the Fermi level are averaged over about 0.1 eV.", "A label such as Rh1 counts that element's sites, in the structure's order.", "The formation energy is relative to fcc Rh, fcc Pt and α-Ga.", "Our list of phases has no other structure of this formula, so none was compared."], "caution": "Some of these results are doubtful; see the notes after them.", "values": {"formation_energy_eV_per_atom": -0.62, "energy_above_hull_meV_per_atom": 101, "cohesive_energy_eV_per_atom": 4.8, "band_gap_eV": 0.0, "states_at_fermi_level_per_eV_per_atom": 0.7, "unenhanced_sommerfeld_coefficient_mJ_per_K2_per_mol_of_atoms": 1.64, "density_g_per_cm3": 12.07, "volume_Å3_per_atom": 13.98, "magnetic_order": "ferromagnetic", "kind_of_order_is_decided_in_this_method": false, "net_moment_μB_per_formula_unit": 0.37, "formation_energy_with_spin_orbit_eV_per_atom": -0.606, "band_gap_with_spin_orbit_eV": 0.0, "states_at_fermi_level_with_spin_orbit_per_eV_per_atom": 0.68, "dimensions_of_bonding": 3, "is_polar": false, "nearest_neighbours_Å": {"Rh–Ga": 2.57, "Pt–Ga": 2.63}, "neighbours": {"Rh1": "8 Ga (2 at 2.59 and 6 at 2.61 Å) and 6 Rh at 3.02 Å", "Rh2": "8 Ga (6 at 2.63 and 2 at 2.67 Å) and 6 Pt at 3.05 Å", "Rh3": "8 Ga at 2.57 to 2.66 Å, 3 Rh at 3.02 Å and 3 Pt at 3.03 Å", "Pt": "8 Ga (3 at 2.63, 3 at 2.64 and 2 at 2.65 Å) and 6 Rh (3 at 3.03 and 3 at 3.05 Å)", "Ga1": "5 Rh (1 at 2.59, 3 at 2.62 and 1 at 2.67 Å), 3 Pt at 2.63 Å and 6 Ga (3 at 3.03 and 3 at 3.06 Å)", "Ga2": "4 Rh (3 at 2.63 and 1 at 2.66 Å), 4 Pt (3 at 2.64 and 1 at 2.65 Å) and 6 Ga (3 at 3.03 and 3 at 3.06 Å)", "Ga3": "7 Rh (1 at 2.57, 3 at 2.61 and 3 at 2.63 Å), 1 Pt at 2.65 Å and 6 Ga (3 at 2.99 and 3 at 3.03 Å)"}, "lowest_mixture_of_other_formulas": [{"formula": "RhGa", "space_group": "Pm-3m", "share_of_atoms": 0.667, "formation_energy_eV_per_atom": -0.727, "structure_is_from": "the Materials Project"}, {"formula": "PtGa", "space_group": "P6_3/mmc", "share_of_atoms": 0.333, "formation_energy_eV_per_atom": -0.708, "structure_is_from": "Alexandria"}], "energy_above_that_mixture_meV_per_atom": 101}, "structure": {"cell": {"a": 4.289, "c": 10.535}, "sites": [["Rh", "1a", 0, 0, 0], ["Rh", "1b", 0, 0, 0.5], ["Rh", "2d", "1/3", "2/3", 0.1645], ["Pt", "2d", "1/3", "2/3", 0.6689], ["Ga", "2c", 0, 0, 0.2462], ["Ga", "2d", "1/3", "2/3", 0.4169], ["Ga", "2d", "1/3", "2/3", 0.9203]], "relaxed_in": "r²SCAN", "before_relaxation": {"source": "a calculated one from the Alexandria database", "space_group": "P-3m1", "cell": {"a": 4.336, "c": 10.641}, "sites": [["Rh", "1a", 0, 0, 0], ["Rh", "1b", 0, 0, 0.5], ["Rh", "2d", "1/3", "2/3", 0.1647], ["Pt", "2d", "1/3", "2/3", 0.669], ["Ga", "2c", 0, 0, 0.2467], ["Ga", "2d", "1/3", "2/3", 0.4172], ["Ga", "2d", "1/3", "2/3", 0.9201]]}}, "notes_on_the_results": {"notes": ["The magnetic order is undecided, since the lowest states are too close to rank with confidence. DFT often gives a metal weak moments that the real one lacks, so this one's may not be real."]}, "run_times": {"relaxation_and_ground_state": ["The learned potential PET-MAD, first guess at the structure, which DFT may not use (12 atoms): 13 s on 4 vCPUs (AMD EPYC).", "Our DFT code, r²SCAN single point, 7 runs (12 atoms): from 11 s (243 k-points, light settings) to 36 s (243 k-points, spin-polarised, light settings) on 4 vCPUs (Intel Xeon), summing to 3.0 min.", "Our DFT code, r²SCAN single point, 8 runs (spin-polarised): from 20 s to 73 s (both of those: 24 atoms, 128 k-points, light settings) on 16 vCPUs, summing to 5.2 min.", "Our DFT code, r²SCAN relaxation (12 atoms, 243 k-points, spin-polarised, 4 steps): 16 s on 16 vCPUs (Intel Xeon).", "Our DFT code, r²SCAN single point with band energies (12 atoms, 576 k-points, bands at 139 k-points, spin-polarised): 54 s on 16 vCPUs (Intel Xeon).", "Our DFT code, r²SCAN single point with density of states (12 atoms, 144 k-points, 1,152-point k-mesh for the density of states, spin-polarised): 9 s on 16 vCPUs (AMD EPYC).", "Our DFT code, r²SCAN+SOC single point with density of states (12 atoms, 144 k-points, 1,152-point k-mesh for the density of states): 68 s on 16 vCPUs (Intel Xeon).", "Together these used 2.3 vCPU-hours."]}}